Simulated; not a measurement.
{"material": "amorphous Si₆₉P₁₇Ca₁₄ oxide", "nominal_atomic_percent": {"Ca": 4.75, "O": 66.04, "P": 5.77, "Si": 23.43}, "how_its_cells_were_made": "The learned potential PET-MAD-S 1.6 cooled 6 melts of about 102 atoms (starting temperature 4200 to 4500 K) at 92 to 99 K/ps, with its pressure corrected to DFT's, to 45% of their starting temperature, and then to 300 K in a few ps. VASP, in r²SCAN+rVV10 without spin, then relaxed each glass's atoms and volume at 0 K. Springs kept the hot anions from pairing. So fast a quench leaves more disorder than a real glass has, and the composition may really crystallise or unmix.", "cell": "Number 2 of 6. One cell's values scatter about the glass's.", "atoms_in_the_cell": {"Ca": 5, "O": 68, "P": 6, "Si": 24}, "structure": {"method": "A learned potential's quench, last relaxed in r²SCAN+rVV10 by our DFT code.", "cubic_cell_side_angstrom": 11.252, "positions_angstrom": {"Ca": [[9.56, 4.45, 0.19], [9.4, 10.12, 9.65], [10.07, 7.72, 1.73], [5.95, 10.66, 9.81], [2.83, 2.25, 6.7]], "O": [[4.15, 7.37, 6.62], [8.02, 0.42, 10.11], [8.6, 1.38, 5.66], [3.53, 10.49, 5.65], [11.18, 3.43, 10.37], [4.83, 1.29, 6.2], [2.04, 2.13, 10.7], [4.41, 5.44, 4.82], [9.11, 7.63, 8.56], [10.82, 4.94, 6.08], [8.45, 4.89, 7.34], [8.1, 8.94, 5.42], [6.22, 2.07, 9.85], [0.19, 7.56, 6.16], [1.41, 0.51, 5.84], [2.15, 4.53, 10.23], [0.87, 11.24, 3.51], [5.66, 9.7, 2.65], [8.46, 2.29, 0.39], [3.79, 8.12, 1.66], [0.01, 8.52, 9.31], [8.43, 2.03, 8.29], [6.43, 6.93, 5.47], [6.1, 3.94, 8.17], [4.08, 2.49, 8.55], [7.64, 7.51, 3.21], [4.01, 5.46, 2.2], [10.46, 0.61, 7.47], [1.26, 10.24, 7.89], [0.82, 2.13, 1.9], [8.61, 5.79, 1.65], [3.4, 2.04, 1.68], [3.01, 1.33, 4.09], [9.96, 0.62, 2.0], [2.07, 9.61, 10.37], [2.0, 5.81, 6.74], [8.08, 3.85, 9.82], [6.81, 8.52, 7.7], [6.43, 5.06, 3.13], [7.44, 8.8, 10.18], [0.41, 9.15, 1.0], [1.42, 2.93, 8.37], [3.82, 6.39, 11.03], [11.22, 6.09, 8.37], [6.07, 6.75, 1.2], [5.05, 11.13, 0.46], [11.23, 11.02, 10.61], [3.84, 5.66, 8.55], [5.98, 10.31, 5.86], [10.71, 9.88, 5.9], [10.65, 8.29, 3.88], [10.21, 6.6, 10.83], [3.13, 10.18, 3.2], [8.74, 3.86, 4.92], [5.29, 1.0, 2.91], [4.64, 10.67, 7.93], [4.42, 7.97, 4.11], [8.18, 2.18, 3.04], [8.13, 10.74, 7.41], [4.49, 3.22, 3.56], [1.58, 9.22, 4.91], [2.39, 7.87, 8.44], [7.02, 6.22, 9.13], [4.82, 4.06, 10.34], [10.58, 2.11, 4.08], [7.43, 0.1, 1.69], [1.93, 11.2, 0.92], [8.93, 6.44, 5.26]], "P": [[0.99, 10.22, 0.14], [4.03, 1.83, 3.08], [1.29, 3.23, 9.82], [5.26, 3.08, 9.18], [0.15, 8.72, 5.09], [4.7, 11.06, 6.47]], "Si": [[2.0, 1.56, 0.95], [8.87, 0.95, 7.19], [10.44, 7.11, 9.35], [9.2, 5.01, 5.92], [7.24, 9.63, 6.6], [11.22, 1.15, 2.92], [8.5, 1.29, 1.7], [2.25, 10.84, 4.48], [3.09, 6.7, 7.59], [4.86, 4.8, 3.4], [0.36, 10.98, 6.77], [3.62, 5.15, 10.05], [4.44, 6.71, 1.22], [7.53, 7.77, 8.98], [7.21, 6.22, 2.25], [0.42, 6.09, 6.82], [1.49, 9.07, 8.96], [7.94, 2.03, 9.95], [9.01, 2.36, 4.42], [5.84, 11.07, 1.81], [4.84, 6.96, 5.25], [7.79, 7.48, 4.82], [7.48, 4.75, 8.61], [4.21, 9.05, 2.93]]}}, "density": {"method": "The volume that VASP's r²SCAN+rVV10 gave after the learned potential's quench.", "known_error": "It was 4% from the measured density (root mean square) in 45 oxide glasses and dense films.", "g_per_cm3": 2.5}, "thermal_conductivity": {"method": "Calculated by the harmonic theory of Allen and Feldman, in r²SCAN+rVV10 without spin, by our plane-wave PAW DFT code. That relaxed the cell's atoms again at its volume, to 0.003 eV/Å, and found its force constants by perturbation theory, at 500 eV and Γ. They were interpolated to 4×4×4 wavevectors, with the long-ranged forces of the Born charges. A mode's diffusivity sums its couplings to the others by the heat flux, and we gave that sum's delta function a Gaussian's standard deviation of 1.4 meV, which is four spacings of the lower half of the modes. The modes have Bose–Einstein statistics, and the structure is frozen at every temperature. Anharmonicity, the long free paths of sound waves, any electrons' heat and a film's interfaces are left out.", "known_error": "It usually reads low, and it failed its check on films. For about 55 bulk oxide glasses at room temperature, it gave a median 0.8 of the measured value, and 0.65 to 1.1 for eight in ten. About a quarter of those were measured as diffusivities, which we multiplied by our own heat capacities. For 19 oxide and nitride films the median was 0.8 too, but that range was 0.5 to 1.6, and it predicted the changes between one laboratory's films no better than assuming none. In–Zn and In–Ga–Zn oxides read 0.45 to 0.75, and no oxide of Hf or Zr could be checked. Other temperatures are nearly unchecked, and the cold values can be much lower still, as Si₃N₄'s was at 100 K.", "at_300_k_w_per_m_k": 0.828, "along_x_y_and_z_at_300_k_w_per_m_k": [0.81, 0.867, 0.809], "by_temperature_w_per_m_k": {"100 K": 0.426, "150 K": 0.583, "200 K": 0.691, "250 K": 0.77, "300 K": 0.828, "400 K": 0.91, "500 K": 0.962, "600 K": 0.997}}, "dielectric_response": {"method": "Perturbation theory in r²SCAN+rVV10 by our DFT code, on a shifted 2×2×2 mesh, with the ions' part from the harmonic modes at Γ. One soft mode can dominate that part in a cell.", "known_error": "These weren't themselves checked against measurements. In 356 oxide cells both constants were a median 2% above those of a method in VASP, whose static constant erred by about 25% against measured oxides. That one was 1.6 to 1.8 times too high for five of nine films with much La or Zr, and only 0.4 to 0.6 of the four highest measured constants, those of Nb₂O₅, SrTa₂O₆, LaLuO₃ and a bismuth borate.", "electronic_dielectric_constant": 2.34, "static_dielectric_constant": 5.22, "mean_born_charges_e": {"Ca": 2.39, "O": -1.64, "P": 3.5, "Si": 3.26}}, "run_times": ["r²SCAN+rVV10 relaxation, perturbation theory with a field and Allen–Feldman sums in our DFT code (103 atoms): 420 s on 16 vCPUs (AMD EPYC)."]}